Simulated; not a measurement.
{"title": "First ligand exchange, on hydroxylated β-Ga₂O₃(010), with 5.8 terminal OH and 5.8 bridging OH per nm²: Ga(acac)₃ binds at O–H and loses acac as Hacac", "sort": "first ligand exchange", "process": "Steps of this sort occur in a precursor's half-cycle of atomic layer deposition. These molecules and this surface are one of many combinations that were calculated for comparison, and need not be a working process.", "equation": "O–H* + Ga(acac)₃ → O–Ga(acac)₂* + Hacac", "notation": "A star marks what is bound to the surface. acac is acetylacetonato.", "surface": "hydroxylated β-Ga₂O₃(010), with 5.8 terminal OH and 5.8 bridging OH per nm²", "molecules": ["Ga(acac)₃, tris(acetylacetonato)gallium", "Hacac, acetylacetone (enol)"], "series": [{"series": "on several surfaces: Ga(acac)₃ binds at X–H and loses acac as Hacac", "what_changes": "the surface", "here": "hydroxylated β-Ga₂O₃(010), with 5.8 terminal OH and 5.8 bridging OH per nm²"}, {"series": "on hydroxylated β-Ga₂O₃(010), with 5.8 terminal OH and 5.8 bridging OH per nm²: GaL₃ binds at O–H and loses L as HL", "what_changes": "the ligand L", "here": "acac"}], "method": {"slab": "The slab was cut from the bulk crystal, with 6 planes, of which the lowest 2 are held. Water was split on it, at places that were sought with the learned potential PET-MAD and ranked in r²SCAN+rVV10. Its back has the same ending, which is held too. The cell has r²SCAN+rVV10's own lattice constants. For this record DFT relaxed all but the 64 held atoms of the slab's 168 (Ga₄₈H₃₂O₈₈), in a periodic cell of 11.59 by 12.21 Å at 104° (1.37 nm²) that is 30 Å high.", "dft": "Plane-wave PAW DFT in our DFT code, with a cutoff of 540 eV (around which the plane waves fade out), the Γ point alone, Gaussian smearing of 0.01 eV and a dipole correction. Each gas is one molecule in a box, at the same cutoff. Structures were converged on r²SCAN+rVV10's own forces, to 0.03 eV/Å unless a doubt says otherwise, by our optimiser, in which a learned potential only chooses the next point. Each energy is then a single point with a search for lower electronic states, magnetic ones included. The values in HSE06-D3(BJ), rev-vdW-DF2, RPBE and ωB97M-V are such single points on r²SCAN+rVV10's structures, and not those methods' own minima or saddles. RPBE has no dispersion term, so can put a state that dispersion binds, as it does a large adsorbed molecule, far too high.", "search": "Paths were searched with the potential PET-MAD (PET-MAD-S 1.6, learned from r²SCAN without spin), with D3(BJ) added. From 32 choices of reacting atoms it relaxed 224 poses with the bonds half made, tried to climb from 35 of them to saddles, and drove the bonds from 20 other starts, and found 12 paths, repeats included. The choices were of these sorts: at an OH bonded to one Ga, with that group's own hydrogen; at an OH bonded to one Ga, with the proton of a neighbour, an OH bonded to one Ga; at an OH bonded to one Ga, with the proton of a neighbour, an OH bonded to two Ga; at an OH bonded to two Ga, with that group's own hydrogen, from a start that also touches an OH bonded to one Ga; at an OH bonded to one Ga, with that group's own hydrogen, from a start that also touches an OH bonded to two Ga. A second learned potential made 192 further searches for saddles and relaxed 200 poses of the adsorbed gas. The path that is given began as the second potential's proposal. 4 of the lowest paths were then tried in DFT. Each saddle has a negative curvature in DFT, and was followed down on both sides. A lower path, or another reaction altogether, may exist. Any barrier between the gas and the path's start wasn't searched for in DFT.", "zero_point_terms": "They are harmonic, from the vibrations of 12 atoms at and around the reacting bonds, with all the others held. Each is for r²SCAN+rVV10's own states, and needn't suit a method whose value is between others. None is given for a value whose free molecule isn't wholly among those atoms.", "warnings": "The optimiser's points go through the program's interface for dynamics, which can warn of a trajectory's energy whenever the search jumps to an unrelated structure. A real change of electronic state at a given structure shows against its single point, and is then listed as a doubt."}, "known_errors": ["This sort of step missed our check against measurements. Against 4 measured apparent activation energies, of silanes with silica's OH and of water with Al–CH₃, with zero-point terms added, r²SCAN+rVV10 was off by 0.27 eV on average (31% of their mean size), and too low in 2. On the same structures the error was 0.26 eV (30%) in HSE06-D3(BJ), 0.28 eV (33%) in rev-vdW-DF2, 0.48 eV (56%) in RPBE. Of 5 differences over 0.3 eV between those cases, r²SCAN+rVV10 had the right sign in 3, and was off by 0.45 eV (55%) on average. One reference was measured in supercritical CO₂, and one is our slope through two measured rates. No barrier of a metal precursor, or on a nitride, was checked. As a rough test of energies, one molecule's ligand exchanges in r²SCAN+rVV10 released this share of a whole cycle's measured heat, which includes the film's condensation: 72% for Al₂O₃.", "In 97 random steps of this kind, searched with one potential, a second search with twice the tries found a path more than 0.1 eV lower, or one with no barrier, in 16, where barriers averaged 0.9 eV. Three slower ones hadn't ended, and neither search can find a mechanism that wasn't among its routes.", "On our structures, mostly of non-metals, VASP's single points repeated 133 of r²SCAN+rVV10's barriers to 0.008 eV on average (1% of their mean size), and 159 reaction energies to 0.012 eV (1%). A finer k-mesh moved such values by under 0.01 eV on average (under 1%), and by 0.17 eV at most.", "Energies are electronic ones, extrapolated to no smearing, with no zero-point, thermal or entropy terms and no spin–orbit coupling. They hold for this slab and coverage, and the slab's size wasn't varied for this case."], "doubts": ["Some of these results are doubtful; see the notes after them."], "reacting_bonds": {"site_and_mechanism": "at an OH bonded to one Ga, with that group's own hydrogen", "bonds_to_form": ["H163–O172", "Ga169–O157"], "bonds_to_break": ["O157–H163"], "bonds_free_to_break_or_stay": ["Ga169–O172", "Ga169–O176"]}, "outcome": "Two saddles were found on the path. The path's largest rise is from intermediate 1 to the products apart.", "values": [{"quantity": "barrier", "definition": "The energy of saddle 1 less that of the adsorbed complex. It's the path's largest rise from a minimum to a later saddle. The path itself starts 0.39 eV above the latter, and no barrier between those two was calculated.", "eV": {"r²SCAN+rVV10": 0.86, "HSE06-D3(BJ)": 1.01, "rev-vdW-DF2": 0.9, "RPBE": 1.61, "ωB97M-V": 0.83}, "agreement": "The slab's 4 methods with dispersion span 0.18 eV, or 21% of r²SCAN+rVV10's value.", "zero_point_term_to_add_eV": {"r²SCAN+rVV10": -0.02}}, {"quantity": "saddle's energy from the gas", "definition": "The energy of saddle 1 less that of the reactants apart. It's negative where the saddle lies below the gas's level.", "eV": {"r²SCAN+rVV10": -0.57, "HSE06-D3(BJ)": -0.4, "rev-vdW-DF2": -0.28, "RPBE": 2.26, "ωB97M-V": -0.62}, "agreement": "The slab's 4 methods with dispersion agree on the sign, and span 0.34 eV, or 60% of r²SCAN+rVV10's value. RPBE, without dispersion, has the opposite sign to r²SCAN+rVV10."}, {"quantity": "reverse barrier, out of an earlier well", "definition": "The energy of saddle 1 less that of intermediate 1. It's the largest such rise on the way back from the path's end. Intermediate 1 comes before the step's own change is complete, and from the path's end back to it the largest rise is only 0.08 eV in r²SCAN+rVV10.", "eV": {"r²SCAN+rVV10": 0.92, "HSE06-D3(BJ)": 0.97, "rev-vdW-DF2": 0.83, "RPBE": 0.57, "ωB97M-V": 0.85}, "agreement": "The slab's 4 methods with dispersion span 0.14 eV, or 15% of r²SCAN+rVV10's value.", "zero_point_term_to_add_eV": {"r²SCAN+rVV10": 0.0}}, {"quantity": "largest rise", "definition": "Each method's own largest rise from one state to a later one, between the reactants and the products, among the states that it calculated. In r²SCAN+rVV10 it's from intermediate 1 to the products apart.", "eV": {"r²SCAN+rVV10": 1.45, "HSE06-D3(BJ)": 1.27, "rev-vdW-DF2": 1.19, "RPBE": 2.26, "ωB97M-V": 1.42}, "agreement": "The slab's 4 methods with dispersion span 0.26 eV, or 18% of r²SCAN+rVV10's value."}, {"quantity": "adsorption energy", "definition": "The energy of intermediate 1 less that of the reactants apart. It's negative where the gas binds. But that state lies past the path's highest saddle, so it isn't the one in which the gas first binds. The value includes a change in the gas, in which Ga169–O172 parted. Only places near the reacting sites were searched.", "eV": {"r²SCAN+rVV10": -1.49, "HSE06-D3(BJ)": -1.37, "rev-vdW-DF2": -1.11, "RPBE": 1.69, "ωB97M-V": -1.47}, "agreement": "The slab's 4 methods with dispersion agree on the sign, and span 0.38 eV, or 26% of r²SCAN+rVV10's value. RPBE, without dispersion, has the opposite sign to r²SCAN+rVV10."}, {"quantity": "reaction energy", "definition": "The energy of the products apart less that of the reactants apart. It's negative where the step releases energy. The surface after was relaxed from this path's end, and may not be in its lowest form.", "eV": {"r²SCAN+rVV10": -0.04, "HSE06-D3(BJ)": -0.13, "rev-vdW-DF2": 0.01, "RPBE": 1.09, "ωB97M-V": -0.05}, "agreement": "The slab's 4 methods with dispersion lie on both sides of zero, and span 0.14 eV. RPBE, without dispersion, has the opposite sign to r²SCAN+rVV10."}, {"quantity": "reaction energy to the lowest product found", "definition": "The same equation's energy, to the lowest product of a separate search over sites and conformers, which a learned potential proposed and DFT relaxed. No path to that product was calculated. This case's series take this value. Its route or site, before it relaxed: at an OH bonded to one Ga, with that group's own hydrogen. In it O160 is bonded to Ga144 and Ga169; Ga169 is bonded to O160, O204, O190, O200, O186 and O157.", "eV": {"r²SCAN+rVV10": -0.94, "HSE06-D3(BJ)": -0.94, "rev-vdW-DF2": -0.75, "RPBE": 0.7, "ωB97M-V": -0.95}, "agreement": "The slab's 4 methods with dispersion agree on the sign, and span 0.20 eV, or 21% of r²SCAN+rVV10's value. RPBE, without dispersion, has the opposite sign to r²SCAN+rVV10."}, {"quantity": "reaction energy before anything leaves", "definition": "The energy of the path's end less that of the reactants apart.", "eV": {"r²SCAN+rVV10": -1.12, "HSE06-D3(BJ)": -1.01, "rev-vdW-DF2": -0.84, "RPBE": 1.71, "ωB97M-V": -1.13}, "agreement": "The slab's 4 methods with dispersion agree on the sign, and span 0.29 eV, or 26% of r²SCAN+rVV10's value. RPBE, without dispersion, has the opposite sign to r²SCAN+rVV10."}, {"quantity": "desorption energy of what leaves", "definition": "The energy of the products apart less that of the path's end. It includes the surface's relaxation afterwards, and no barrier to it was searched for.", "eV": {"r²SCAN+rVV10": 1.08, "HSE06-D3(BJ)": 0.88, "rev-vdW-DF2": 0.85, "RPBE": -0.62, "ωB97M-V": 1.09}, "agreement": "The slab's 4 methods with dispersion agree on the sign, and span 0.24 eV, or 22% of r²SCAN+rVV10's value. RPBE, without dispersion, has the opposite sign to r²SCAN+rVV10."}], "notes": ["Where two minima follow each other on the path, the saddle between them wasn't located. They can differ in conformation or in bonding.", "No rate is given, since the barrier or the vibrations that were calculated don't support one."], "states": {"about": "All of these are r²SCAN+rVV10's, unless a key names another method. An atom's number is its place in the cell, and a bonded neighbour is any atom within about 1.3 times the sum of the covalent radii, which at a saddle can be a mere contact. Energies count from the surface before the step, with any arriving gas far away. An imaginary wavenumber is from DFT's curvature along a direction that the optimiser's model gave, so its size is a lower limit. Stiff vibrations are the harmonic ones above 1300 cm⁻¹, of the atoms around the reacting bonds alone. A slab's gap and edges are those of the whole thin slab at its k-points, surface states and underside included, so they aren't the material's own. Where a molecule has no bound empty level, its LUMO is a state of its box. The dipole is the whole cell's, and is positive where its positive end is on top.", "in_order": [{"state": "the surface before the step", "is": "a minimum", "lengths_Å": {"O157–H163": 0.97}, "stiff_vibrations_per_cm": [3590], "bonded_neighbours_Å": {"O157": "H163 0.97, Ga141 1.81", "H163": "O157 0.97"}, "bader_charges_e": {"O157": -1.27, "H163": 0.62}, "gap_eV": {"r²SCAN+rVV10": 3.46, "HSE06-D3(BJ)": 4.69}, "band_edges_from_the_vacuum_eV": {"r²SCAN+rVV10": {"highest_filled": -6.92, "lowest_empty": -3.46}, "HSE06-D3(BJ)": {"highest_filled": -7.78, "lowest_empty": -3.09}}, "dipole_e_Å": -0.04}, {"state": "the arriving gas", "is": "a molecule of GaC₁₅H₂₁O₆", "lengths_Å": {"Ga169–O172": 1.96, "Ga169–O176": 1.96}, "stiff_vibrations_per_cm": [1435, 1577], "bonded_neighbours_Å": {"Ga169": "O200 1.95, O204 1.95, O176 1.96, O186 1.96, O172 1.96, O190 1.96", "O172": "C171 1.27, Ga169 1.96", "O176": "C174 1.27, Ga169 1.96"}, "bader_charges_e": {"Ga169": 2.09, "O172": -1.24, "O176": -1.23}, "homo_lumo_gap_eV": {"r²SCAN+rVV10": 3.7, "HSE06-D3(BJ)": 4.53}}, {"state": "the adsorbed complex", "is": "a minimum off the path, the lowest that was found with the gas whole, which may lie at another site", "energy_eV": -1.42, "lengths_Å": {"Ga169–O172": 1.94, "Ga169–O176": 1.95, "O200–H161": 1.78, "O186–H167": 1.93}, "stiff_vibrations_per_cm": [1408, 1552, 3570], "bonded_neighbours_Å": {"H161": "O155 0.98", "H167": "O153 0.97", "Ga169": "O172 1.94, O190 1.94, O176 1.95, O204 1.96, O186 1.97, O200 2.00", "O172": "C171 1.28, Ga169 1.94", "O176": "C174 1.28, Ga169 1.95", "O186": "C185 1.28, Ga169 1.97", "O200": "C199 1.28, Ga169 2.00"}, "bader_charges_e": {"H161": 0.62, "H167": 0.62, "Ga169": 2.08, "O172": -1.24, "O176": -1.24, "O186": -1.24, "O200": -1.25, "sum over the atoms from the gas": 0.04}, "gap_eV": {"r²SCAN+rVV10": 2.68, "HSE06-D3(BJ)": 3.51}, "dipole_e_Å": 0.36}, {"state": "the path's start", "is": "a minimum", "energy_eV": -1.03, "lengths_Å": {"H163–O172": 3.03, "Ga169–O157": 3.73, "O157–H163": 0.97, "Ga169–O172": 1.97, "Ga169–O176": 1.95}}, {"state": "saddle 1", "is": "a saddle", "energy_eV": -0.57, "lengths_Å": {"H163–O172": 2.1, "Ga169–O157": 2.44, "O157–H163": 0.97, "Ga169–O172": 2.17, "Ga169–O176": 1.97}, "angles_deg": {"O157–H163–O172": 100, "Ga169–O172–H163": 85, "H163–O157–Ga169": 109, "O172–Ga169–O157": 64, "O176–Ga169–O157": 115}, "imaginary_wavenumber_per_cm": 60, "stiff_vibrations_per_cm": [1415, 1560, 3747], "bonded_neighbours_Å": {"O157": "H163 0.97, Ga141 1.80", "H163": "O157 0.97", "Ga169": "O190 1.96, O176 1.97, O200 1.98, O204 2.01, O186 2.06, O172 2.17", "O172": "C171 1.27, Ga169 2.17", "O176": "C174 1.28, Ga169 1.97"}, "bader_charges_e": {"O157": -1.25, "H163": 0.6, "Ga169": 2.08, "O172": -1.23, "O176": -1.24}, "gap_eV": {"r²SCAN+rVV10": 2.38, "HSE06-D3(BJ)": 3.2}, "dipole_e_Å": 0.13}, {"state": "intermediate 1", "is": "a minimum", "energy_eV": -1.49, "lengths_Å": {"H163–O172": 1.59, "Ga169–O157": 2.01, "O157–H163": 1.01, "Ga169–O172": 3.51, "Ga169–O176": 1.91}, "stiff_vibrations_per_cm": [1418, 1558, 2928], "bonded_neighbours_Å": {"O157": "H163 1.01, Ga141 1.85, Ga169 2.01", "H163": "O157 1.01", "Ga169": "O176 1.91, O200 1.94, O190 1.95, O204 1.96, O186 1.97, O157 2.01", "O172": "C171 1.28", "O176": "C174 1.27, Ga169 1.91"}, "bader_charges_e": {"O157": -1.31, "H163": 0.65, "Ga169": 2.1, "O172": -1.26, "O176": -1.28}, "gap_eV": {"r²SCAN+rVV10": 2.62, "HSE06-D3(BJ)": 3.44}, "dipole_e_Å": 0.38}, {"state": "intermediate 2", "is": "a minimum", "energy_eV": -1.35, "lengths_Å": {"H163–O172": 1.59, "Ga169–O157": 2.0, "O157–H163": 1.01, "Ga169–O172": 3.5, "Ga169–O176": 1.91}}, {"state": "saddle 2", "is": "a saddle", "energy_eV": -1.04, "lengths_Å": {"H163–O172": 0.99, "Ga169–O157": 1.89, "O157–H163": 1.98, "Ga169–O172": 3.66, "Ga169–O176": 2.05}, "angles_deg": {"O157–H163–O172": 143, "Ga169–O172–H163": 11, "H163–O157–Ga169": 88, "O172–Ga169–O157": 50, "O176–Ga169–O157": 84}, "imaginary_wavenumber_per_cm": 100, "stiff_vibrations_per_cm": [1341, 1446, 1579, 3328], "bonded_neighbours_Å": {"O157": "Ga141 1.80, Ga169 1.89", "H163": "O172 0.99", "Ga169": "O157 1.89, O200 1.95, O186 1.96, O190 1.96, O204 1.97, O176 2.05", "O172": "H163 0.99, C171 1.33", "O176": "C174 1.25, Ga169 2.05"}, "bader_charges_e": {"O157": -1.32, "H163": 0.66, "Ga169": 2.09, "O172": -1.21, "O176": -1.26}, "gap_eV": {"r²SCAN+rVV10": 3.08, "HSE06-D3(BJ)": 3.95}, "dipole_e_Å": 0.61}, {"state": "the path's end", "is": "a minimum", "energy_eV": -1.12, "lengths_Å": {"H163–O172": 1.0, "Ga169–O157": 1.88, "O157–H163": 2.79, "Ga169–O172": 3.84, "Ga169–O176": 2.04}, "stiff_vibrations_per_cm": [1333, 1503, 1542, 3042], "bonded_neighbours_Å": {"O157": "Ga141 1.80, Ga169 1.88", "H163": "O172 1.00", "Ga169": "O157 1.88, O200 1.94, O190 1.96, O186 1.97, O204 1.99, O176 2.04", "O172": "H163 1.00, C171 1.32", "O176": "C174 1.27, Ga169 2.04"}, "bader_charges_e": {"O157": -1.31, "H163": 0.65, "Ga169": 2.08, "O172": -1.2, "O176": -1.25}, "gap_eV": {"r²SCAN+rVV10": 3.11, "HSE06-D3(BJ)": 3.98}, "dipole_e_Å": 0.64}, {"state": "the surface after the step", "is": "a minimum", "lengths_Å": {"Ga169–O157": 1.83}, "bonded_neighbours_Å": {"O157": "Ga141 1.81, Ga169 1.83", "Ga169": "O157 1.83, O204 1.91, O200 1.93, O190 1.94, O186 1.95"}, "bader_charges_e": {"O157": -1.32, "Ga169": 2.03}, "gap_eV": {"r²SCAN+rVV10": 3.04, "HSE06-D3(BJ)": 3.89}, "band_edges_from_the_vacuum_eV": {"r²SCAN+rVV10": {"highest_filled": -5.89, "lowest_empty": -2.86}, "HSE06-D3(BJ)": {"highest_filled": -6.38, "lowest_empty": -2.48}}, "dipole_e_Å": 0.4}, {"state": "the leaving gas", "is": "a molecule of C₅H₈O₂", "lengths_Å": {"H163–O172": 1.03}, "stiff_vibrations_per_cm": [1336, 1553, 1633, 2608], "bonded_neighbours_Å": {"H163": "O172 1.03", "O172": "H163 1.03, C171 1.31", "O176": "C174 1.25"}, "bader_charges_e": {"H163": 0.64, "O172": -1.2, "O176": -1.2}, "homo_lumo_gap_eV": {"r²SCAN+rVV10": 4.08, "HSE06-D3(BJ)": 4.95}}]}, "structures": {"about": "Positions in Å of the reacting groups and the atoms that hold them, with the vacuum along +z. The slab is periodic in its plane, so two bonded atoms may be printed a cell apart. The minima and saddles are r²SCAN+rVV10's.", "the path's start": "Ga141 1.36 12.91 15.78; O157 1.25 11.85 17.22; H163 1.41 10.94 16.94; Ga169 2.17 13.48 20.45; C170 1.80 9.47 19.09; C171 1.60 10.71 19.92; O172 2.41 11.67 19.71; C173 0.59 10.70 20.88; C174 0.42 11.70 21.85; C175 -0.64 11.55 22.90; O176 1.13 12.75 21.93; H177 1.90 8.59 19.72; H178 0.92 9.30 18.46; H179 2.68 9.57 18.46; H180 -0.06 9.84 20.92; H181 -1.35 12.37 22.78; H182 -0.18 11.67 23.88; H183 -1.16 10.60 22.84; C184 4.36 16.13 18.10; C185 4.15 14.99 19.05; O186 3.03 14.37 18.92; C187 5.13 14.71 19.99; C188 4.98 13.78 21.04; C189 6.15 13.45 21.91; O190 3.89 13.19 21.33; H191 3.67 16.93 18.36; H192 4.07 15.81 17.09; H193 5.38 16.50 18.12; H194 6.07 15.24 19.91; H195 7.03 14.05 21.67; H196 6.39 12.39 21.77; H197 5.88 13.59 22.96; C198 -1.61 14.70 18.94; C199 -0.34 14.72 19.74; O200 0.49 13.80 19.47; C201 -0.16 15.73 20.70; C202 1.01 15.93 21.43; C203 1.10 17.09 22.39; O204 2.06 15.21 21.37; H205 -1.34 14.77 17.88; H206 -2.11 13.74 19.07; H207 -2.28 15.52 19.20; H208 -0.96 16.44 20.83; H209 2.02 17.64 22.22; H210 0.24 17.76 22.32; H211 1.15 16.69 23.41", "saddle 1": "Ga141 1.35 12.93 15.78; O157 1.36 11.98 17.30; H163 1.65 11.08 17.15; Ga169 1.79 12.57 19.63; C170 1.37 8.24 18.63; C171 1.09 9.58 19.25; O172 2.00 10.47 19.13; C173 -0.10 9.76 19.95; C174 -0.32 10.87 20.76; C175 -1.60 10.99 21.54; O176 0.51 11.82 20.93; H177 2.19 7.76 19.16; H178 0.50 7.59 18.64; H179 1.71 8.37 17.60; H180 -0.85 8.98 19.92; H181 -2.17 11.83 21.14; H182 -1.37 11.23 22.58; H183 -2.21 10.09 21.49; C184 4.16 15.91 18.27; C185 3.86 14.56 18.87; O186 2.75 14.02 18.52; C187 4.79 13.99 19.73; C188 4.63 12.73 20.31; C189 5.78 12.10 21.03; O190 3.57 12.02 20.23; H191 3.48 16.65 18.71; H192 3.93 15.89 17.20; H193 5.19 16.21 18.42; H194 5.72 14.51 19.89; H195 6.53 12.83 21.32; H196 6.25 11.37 20.36; H197 5.41 11.55 21.90; C198 -1.76 14.83 18.89; C199 -0.47 14.44 19.55; O200 0.18 13.51 18.95; C201 -0.06 15.09 20.71; C202 1.12 14.82 21.41; C203 1.45 15.62 22.64; O204 1.97 13.94 21.10; H205 -1.54 15.16 17.87; H206 -2.40 13.95 18.80; H207 -2.27 15.63 19.42; H208 -0.71 15.87 21.09; H209 2.47 16.00 22.55; H210 0.76 16.44 22.80; H211 1.43 14.95 23.50", "saddle 2": "Ga141 1.39 12.93 15.91; O157 1.57 12.17 17.53; H163 1.70 10.42 18.46; Ga169 1.51 13.00 19.22; C170 1.30 7.23 18.50; C171 1.01 8.66 18.79; O172 1.96 9.48 18.34; C173 -0.12 9.07 19.45; C174 -0.36 10.42 19.84; C175 -1.72 10.82 20.31; O176 0.56 11.27 19.80; H177 2.23 6.94 19.01; H178 0.48 6.59 18.80; H179 1.51 7.08 17.44; H180 -0.87 8.33 19.64; H181 -2.25 11.20 19.43; H182 -1.65 11.63 21.04; H183 -2.28 9.97 20.72; C184 4.13 16.31 18.80; C185 3.72 14.91 19.10; O186 2.52 14.61 18.74; C187 4.60 14.01 19.70; C188 4.30 12.66 19.97; C189 5.38 11.76 20.47; O190 3.16 12.12 19.83; H191 3.37 17.00 19.15; H192 4.17 16.46 17.71; H193 5.10 16.56 19.24; H194 5.60 14.35 19.90; H195 6.35 12.24 20.50; H196 5.42 10.89 19.81; H197 5.12 11.40 21.47; C198 -2.37 14.66 19.05; C199 -1.05 14.31 19.65; O200 -0.17 13.90 18.82; C201 -0.85 14.41 21.03; C202 0.35 14.10 21.66; C203 0.49 14.32 23.14; O204 1.38 13.62 21.09; H205 -2.24 15.27 18.16; H206 -2.87 13.73 18.72; H207 -3.02 15.17 19.75; H208 -1.66 14.79 21.63; H209 1.35 14.98 23.32; H210 -0.40 14.75 23.59; H211 0.72 13.37 23.62", "the path's end": "Ga141 1.40 12.92 15.89; O157 1.67 12.07 17.45; H163 2.08 9.96 19.23; Ga169 1.63 12.81 19.18; C170 1.28 6.93 18.62; C171 1.17 8.34 19.04; O172 2.28 9.04 18.90; C173 0.01 8.90 19.53; C174 -0.07 10.27 19.87; C175 -1.37 10.89 20.26; O176 0.98 10.99 19.82; H177 2.08 6.44 19.18; H178 0.34 6.40 18.75; H179 1.57 6.86 17.57; H180 -0.87 8.29 19.58; H181 -1.85 11.28 19.35; H182 -1.20 11.72 20.94; H183 -2.04 10.16 20.71; C184 4.06 16.29 18.76; C185 3.72 14.87 19.08; O186 2.54 14.50 18.71; C187 4.65 14.03 19.68; C188 4.44 12.66 19.94; C189 5.57 11.82 20.44; O190 3.34 12.05 19.79; H191 3.26 16.95 19.10; H192 4.11 16.43 17.68; H193 5.01 16.60 19.22; H194 5.63 14.43 19.88; H195 6.52 12.35 20.41; H196 5.63 10.92 19.82; H197 5.35 11.50 21.46; C198 -2.06 14.90 18.90; C199 -0.80 14.42 19.53; O200 -0.11 13.60 18.83; C201 -0.44 14.83 20.82; C202 0.68 14.33 21.51; C203 0.97 14.83 22.89; O204 1.49 13.47 21.06; H205 -1.84 15.37 17.94; H206 -2.70 14.04 18.67; H207 -2.60 15.60 19.53; H208 -1.07 15.55 21.32; H209 1.92 15.37 22.87; H210 0.19 15.48 23.28; H211 1.11 13.97 23.56"}, "notes_on_the_results": {"doubts": ["This path's product lies 0.9 eV above the lowest that was found in r²SCAN+rVV10, so the rise to it is this path's alone, and the step's may be far lower."]}, "run_times": ["search for the step's paths with the learned potential PET-MAD and D3(BJ) (211 atoms): 10,064 s on 16 vCPUs (Intel Xeon).", "first guesses at the step's saddles with the learned potential PET-MAD and D3(BJ) (211 atoms): 813 s on 16 vCPUs (Intel Xeon).", "searches for saddles and their ends with a learned potential, and not DFT, 3 runs (211 atoms): 54 to 639 s each on one shared H100.", "turning groups about their bonds, with no energies: 7 s on 4 vCPUs (AMD EPYC).", "relaxations with a learned potential, and not DFT, 2 runs (196 to 211 atoms): 31 to 72 s each on one shared H100.", "checks of the proposed structures with the learned potential PET-MAD and D3(BJ), 2 runs (211 atoms): 122 to 829 s each on 8 vCPUs (Intel Xeon).", "r²SCAN+rVV10 relaxation in our DFT code, with the learned potential PET-MAD choosing the steps, 11 runs (168 to 211 atoms): 45 to 426 s each on 16 vCPUs (AMD EPYC, Intel Xeon).", "r²SCAN+rVV10 single point in our DFT code, with a search for lower electronic states, 17 runs (168 to 211 atoms): 85 to 176 s each on 16 vCPUs (AMD EPYC, AMD EPYC 9755, Intel Xeon, Intel Xeon 6975P-C).", "r²SCAN+rVV10 relaxation of a molecule in our DFT code, with the learned potential PET-MAD choosing the steps (43 atoms): 80 s on 16 vCPUs (AMD EPYC).", "r²SCAN+rVV10 single point of a molecule in our DFT code, with a search for lower electronic states (43 atoms): 52 s on 16 vCPUs (AMD EPYC).", "r²SCAN+rVV10 search for saddles and their ends in our DFT code, with the learned potential PET-MAD choosing the steps, 3 runs (211 atoms): 1,754 to 6,601 s each on 16 vCPUs (AMD EPYC, Intel Xeon).", "search for the lowest product with the learned potential PET-MAD and D3(BJ) (211 atoms): 1,231 s on 16 vCPUs (AMD EPYC).", "r²SCAN+rVV10 relaxation of a molecule in our DFT code, with the learned potential PET-MAD choosing the steps, 2 runs (15 atoms): 33 to 68 s each on 8 vCPUs (AMD EPYC, Intel Xeon).", "r²SCAN+rVV10 single point of a molecule in our DFT code, with a search for lower electronic states, 2 runs (15 atoms): 65 to 90 s each on 8 vCPUs (Intel Xeon).", "rev-vdW-DF2 single point in our DFT code, with a search for lower electronic states, 2 runs (168 to 196 atoms): 69 to 80 s each on 16 vCPUs (AMD EPYC, Intel Xeon).", "RPBE single point in our DFT code, with a search for lower electronic states, 2 runs (168 to 196 atoms): 55 to 149 s each on 16 vCPUs (AMD EPYC, Intel Xeon).", "HSE06-D3(BJ) single point in our DFT code, with a search for lower electronic states (196 atoms): 25 s on one H100.", "ωB97M-V single point in our DFT code, with a search for lower electronic states (196 atoms): 44 s on one H100.", "rev-vdW-DF2 single point of a molecule in our DFT code, with a search for lower electronic states (43 atoms): 221 s on 16 vCPUs (Intel Xeon).", "RPBE single point of a molecule in our DFT code, with a search for lower electronic states (43 atoms): 209 s on 16 vCPUs (Intel Xeon).", "HSE06-D3(BJ) single point of a molecule in our DFT code, with a search for lower electronic states (43 atoms): 18 s on one H100.", "ωB97M-V single point of a molecule in our DFT code, with a search for lower electronic states (43 atoms): 22 s on one H100.", "rev-vdW-DF2 single point of a molecule in our DFT code, with a search for lower electronic states (15 atoms): 34 s on 8 vCPUs (AMD EPYC 9755).", "RPBE single point of a molecule in our DFT code, with a search for lower electronic states (15 atoms): 20 s on 8 vCPUs (Intel Xeon).", "HSE06-D3(BJ) single point of a molecule in our DFT code, with a search for lower electronic states (15 atoms): 69 s on 8 vCPUs (Intel Xeon).", "ωB97M-V single point of a molecule in our DFT code, with a search for lower electronic states (15 atoms): 130 s on 8 vCPUs (AMD EPYC 9755).", "HSE06-D3(BJ) single point in our DFT code, with a search for lower electronic states (168 atoms): 19 s on one H200.", "ωB97M-V single point in our DFT code, with a search for lower electronic states (168 atoms): 32 s on one H200.", "rev-vdW-DF2 single points on 6 structures in our DFT code, with a search for lower electronic states (211 atoms): 370 s on 16 vCPUs (AMD EPYC).", "RPBE single points on 6 structures in our DFT code, with a search for lower electronic states (211 atoms): 937 s on 16 vCPUs (Intel Xeon).", "HSE06-D3(BJ) single points on 6 structures in our DFT code, with a search for lower electronic states (211 atoms): 134 s on one H100.", "ωB97M-V single points on 6 structures in our DFT code, with a search for lower electronic states (211 atoms): 309 s on one H100.", "r²SCAN+rVV10 force constants by finite differences in our DFT code, 8 runs (43 to 211 atoms): 497 to 1,879 s each on 16 vCPUs (Intel Xeon).", "r²SCAN+rVV10 force constants by finite differences in our DFT code (15 atoms): 216 s on 8 vCPUs (AMD EPYC 9755)."]}